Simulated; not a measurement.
{"formula": "KNaB12H12", "space_group": "P1", "property": "spin–orbit splittings at the band edges", "method": {"name": "r²SCAN with spin–orbit coupling", "program": "dft", "known_error": "In our tests on 11 semiconductors with no atom heavier than tellurium, r²SCAN's split-off energies were typically 5% under the measured ones (in Carrier and Wei, arXiv:cond-mat/0403409), while its gaps are usually too narrow, and its spin splittings have had only one test against measurement (Sakano et al., arXiv:1205.3005)."}, "notes": ["The bands, and so the gap, were made self-consistent with spin–orbit coupling, with no atom moved.", "Coordinates of k are in the reciprocal axes of the conventional cell.", "The remaining notes are on the crystal's structure and ground state.", "The gap in r²SCAN is typically 20 to 30% too narrow, by our tests."], "caution": "The crystal's structure or ground state is in some doubt; see the notes after the results.", "structure": {"cell": {"a": 7.023, "b": 7.057, "c": 11.754, "alpha": 88.26, "beta": 87.23, "gamma": 64.14}, "sites": [["K", "1a", 0.012, 0.0078, -0.0119], ["K", "1a", -0.1105, 0.8923, 0.4697], ["Na", "1a", 0.2668, 0.2159, 0.6867], ["Na", "1a", 0.5696, 0.5852, 0.1997], ["B", "1a", 0.0279, 0.4014, 0.2831], ["B", "1a", 0.0887, 0.1393, 0.2457], ["B", "1a", 0.1642, 0.2993, 0.1514], ["B", "1a", 0.1197, 0.1988, 0.3871], ["B", "1a", 0.2417, 0.4562, 0.2351], ["B", "1a", 0.2149, 0.3941, 0.3809], ["B", "1a", 0.4251, 0.7616, 0.6997], ["B", "1a", 0.3419, 0.0319, 0.1757], ["B", "1a", 0.4198, 0.6091, 0.8224], ["B", "1a", 0.3148, 0.9691, 0.3214], ["B", "1a", 0.4383, 0.2267, 0.1688], ["B", "1a", 0.4911, 0.8204, 0.8343], ["B", "1a", 0.528, 0.4846, 0.6893], ["B", "1a", 0.3913, 0.1273, 0.4045], ["B", "1a", 0.4676, 0.286, 0.3111], ["B", "1a", 0.6645, 0.6188, 0.6192], ["B", "1a", 0.6419, 0.8255, 0.7098], ["B", "1a", 0.5301, 0.0237, 0.2734], ["B", "1a", 0.6352, 0.5782, 0.9066], ["B", "1a", 0.6572, 0.3708, 0.8175], ["B", "1a", 0.7708, 0.7129, 0.8378], ["B", "1a", 0.807, 0.3775, 0.6927], ["B", "1a", 0.8774, 0.5892, 0.7048], ["B", "1a", 0.8735, 0.4362, 0.8263], ["H", "1a", -0.0458, 0.0867, 0.2231], ["H", "1a", 0.0836, 0.361, 0.0621], ["H", "1a", 0.0363, 0.3229, 0.8696], ["H", "1a", 0.0064, 0.1948, 0.4647], ["H", "1a", 0.2651, 0.8772, 0.6543], ["H", "1a", 0.2123, 0.6301, 0.2042], ["H", "1a", 0.2586, 0.6148, 0.8637], ["H", "1a", 0.1761, 0.5169, 0.4559], ["H", "1a", 0.3818, 0.9806, 0.8835], ["H", "1a", 0.445, 0.4058, 0.633], ["H", "1a", 0.388, 0.9042, 0.1017], ["H", "1a", 0.3409, 0.7971, 0.3534], ["H", "1a", 0.5509, 0.2367, 0.0913], ["H", "1a", 0.6745, 0.6324, 0.5178], ["H", "1a", 0.639, 0.9874, 0.6734], ["H", "1a", 0.4691, 0.0676, 0.4946], ["H", "1a", 0.6616, 0.2097, 0.855], ["H", "1a", 0.6283, 0.5607, 0.0081], ["H", "1a", 0.6027, 0.335, 0.3373], ["H", "1a", 0.7084, 0.8897, 0.268], ["H", "1a", 0.857, 0.7921, 0.8903], ["H", "1a", 0.9199, 0.218, 0.6447], ["H", "1a", 0.8519, 0.5382, 0.2908], ["H", "1a", 1.0393, 0.5847, 0.6642]], "relaxed_in": "r²SCAN", "starting_structure": "a calculated one from the Open Quantum Materials Database"}, "values": {"r²SCAN_gap_without_the_coupling_eV": 5.78, "r²SCAN_gap_with_the_coupling_eV": 5.78, "valence_top_at": "near k = (0.19, 0.22, −0.44)", "conduction_bottom_at": "Γ", "valence_spin_splitting_meV": 0, "conduction_spin_splitting_meV": 0, "conduction_spin_splitting_coefficient_α_eV_Å": "under 0.05"}, "ground_state": {"method": "r²SCAN", "program": "dft", "energy_above_hull_meV_per_atom": 8, "magnetic_order": "none"}, "notes_on_the_results": {"notes": ["Without the coupling, neither edge is a threefold level that lies clear of the other bands, so no split-off energy is given.", "Spins at the valence edge: the band's two branches lie within 1 meV of each other. The edge is a valley away from the k-points at which time reversal makes them meet, so it has no linear coefficient.", "Spins at the conduction edge: the band's two branches lie within 1 meV of each other. Near Γ they have no splitting that is linear in k, or one with a coefficient under 0.05 eV Å.", "The remaining notes are on the crystal's structure and ground state.", "The crystal's relaxation moved far from the starting structure."]}, "run_times": {"this_property": ["r²SCAN+SOC single point with band energies (52 atoms, 18 k-points, with a search for the band edges over many further k-points): 1.7 min on 16 vCPUs (Intel Xeon)."]}}